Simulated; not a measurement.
{"formula": "CuZnP2O7", "space_group": "P2_1/c", "property": "effective masses", "method": {"name": "r²SCAN without spin–orbit coupling or phonons, as the bare bands' conductivity masses, averaged over each edge's carriers at 300 K", "program": "The DFT code and BoltzTraP2 26.3.1"}, "notes": ["A carrier's mass is the harmonic mean over directions.", "The distance to the next band is the least at one k-point, among the states within 0.1 eV of the edge.", "The moments are held in their order, which a real crystal may have lost at 300 K. Another order, even of nearly the same energy, can halve or double a heavy mass.", "Values are capped at 50 mₑ. A heavier mass is only rough, and the interpolation's noise can make it far too light.", "Coordinates of k are in the reciprocal axes of the conventional cell.", "The remaining notes are on the crystal's structure and ground state.", "r²SCAN can choose the wrong magnetic order, or give one to a crystal that really has none."], "caution": "Some of these results are doubtful; see the notes after them.", "structure": {"cell": {"a": 6.898, "b": 8.224, "c": 9.055, "beta": 111.68}, "sites": [["Cu", "4e", 0.216, 0.0593, 0.3427], ["Zn", "4e", 0.2646, 0.0655, 0.8941], ["P", "4e", 0.046, 0.7266, 0.9744], ["P", "4e", 0.4475, 0.7334, 0.2626], ["O", "4e", 0.0037, 0.5881, 0.8538], ["O", "4e", 0.0699, 0.6103, 0.407], ["O", "4e", 0.1202, 0.2347, 0.4503], ["O", "4e", 0.257, 0.671, 0.1107], ["O", "4e", 0.3693, 0.2418, 0.2953], ["O", "4e", 0.4003, 0.6047, 0.8173], ["O", "4e", 0.4818, 0.5982, 0.3844]], "relaxed_in": "r²SCAN", "starting_structure": "a calculated one from the Alexandria database"}, "values": {"electron_mass_mₑ": 13, "electron_masses_by_direction_mₑ": {"along b": 5.1, "along a": 24, "normal to the ab plane": "over 50"}, "electron_density_of_states_mass_mₑ": 10, "effective_density_of_conduction_states_at_300_K_per_cm3": 8.3e+20, "conduction_bottom_at": "zone-boundary point k = (0, 0.5, 0)", "distance_to_the_next_conduction_band_of_its_spin_eV": 0.05, "hole_mass_mₑ": 14, "hole_masses_by_direction_mₑ": {"at 19° from the normal to the bc plane": 7.9, "at 19° from c": 17, "along b": 30}, "hole_density_of_states_mass_mₑ": 11, "effective_density_of_valence_states_at_300_K_per_cm3": 8.7e+20, "valence_top_at": "near k = (0.47, 0.14, −0.4)", "distance_to_the_next_valence_band_of_its_spin_eV": 0.05}, "ground_state": {"method": "r²SCAN", "program": "dft", "energy_above_hull_meV_per_atom": 0, "magnetic_order": "antiferromagnetic"}, "notes_on_the_results": {"notes": ["Electrons, whose edge lies at the zone-boundary point k = (0, 0.5, 0): 5.10 mₑ along b, 23.7 along a and 2300 normal to the ab plane, with a harmonic mean of 12.6. Their density-of-states mass, with all bands and valleys, is 10.3 mₑ. At the edge's own wavevector, the next band of its spin lies 0.10 eV higher. Among the states within 0.1 eV of the edge, that vertical distance falls to about 0.05 eV.", "HSE06 puts the valence top at zone-boundary point k = (0.5, 0, 0), so the holes' masses may differ from these.", "The gap of these bands, 1.72 eV, is well under HSE06's, 4.20, but HSE06 can overstate the gaps of such compounds, so either may be the nearer.", "The remaining notes are on the crystal's structure and ground state.", "Without a U, the gap in r²SCAN of a compound with moments on an open d shell can be several times too narrow."], "on_the_method": {"known_error": "We have no test on magnets or on bands as narrow as its electrons' and holes', whose masses depend strongly on the functional, and whose real carriers often hop as small polarons."}}, "run_times": {"this_property": ["r²SCAN single point with band energies, 8 runs (44 atoms, 90 k-points, spin-polarised): from 1.8 min (bands at 1 k-point) to 4.4 min (bands at 160 k-points) on 16 vCPUs (Intel Xeon), summing to 23 min.", "BoltzTraP2, band interpolation and Boltzmann transport (44 atoms, 16 bands, 325 irreducible k-points): 4 s on 4 vCPUs (AMD EPYC).", "Together these used 6.2 vCPU-hours."]}}